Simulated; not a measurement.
{"title": "A matched pair for the selective deposition of Mo: MoF₆, with EtOH as the inhibitor, on Mo(110) and on Si₃N₄", "precursor": "MoF₆ [molybdenum hexafluoride]", "inhibitor": "EtOH [ethanol]", "co-reactant": "H₂ [hydrogen]", "series": ["Selective deposition: each precursor, after EtOH [ethanol], on two surfaces. The first is bare Mo(110), and the second is amorphous Si₃N₄ with 4.3 NH₂ and 4.3 NH per nm²", "Selective deposition: MoF₆ [molybdenum hexafluoride], after each inhibitor, on two surfaces. The first is bare Mo(110), and the second is amorphous Si₃N₄ with 4.3 NH₂ and 4.3 NH per nm²"], "method": "Plane-wave PAW DFT, on periodic slabs. Learned potentials quenched any glass and proposed the poses and paths, and r²SCAN+rVV10 refined the lowest, so it gives the structures, bond lengths and charges. The other functionals' energies are single points on those structures, with hybrids only where the slab has a gap. A lower pose or path may exist, and only a few sorts of first reaction were searched. On a layer those were up to three sorts at what is left of the surface, and one attack on the inhibitor.", "known_errors": "Such calculations failed our test of whether they predict a measured selectivity. A kinetic rule, which we fixed beforehand, turned their energies into a call of growth on one surface, on the other, or with no selectivity. It was right for 22 of 50 published cases (44%), where always saying “no selectivity” is right for 25. Of the 25 selective cases it got 6 and had 3 backwards, and it called 9 of the other 25 selective. Where all the functionals agreed it was right for 19 of 38. On 24 further cases it got 11, as does that same guess. This tests the slabs, the energies and that rule together, and says nothing of any one energy's accuracy. The simpler comparisons of rates that are given here weren't tested themselves, and neither they nor the methods' agreement should be read as a forecast of whether or where a film grows. Each surface is one small, ideal patch, which is taken to stay as it is. A rate is that of the most reactive site that was found, however scarce, so a face with few such sites can seem as reactive as one with many. Steps, grain boundaries, dirt, later reactions, the precursor's decomposition in the gas and the growth of nuclei are left out, so a ratio of first steps' rates isn't a film's selectivity. This method's transition states missed our check against measurements: r²SCAN+rVV10 put 18 of 19, mostly of small molecules on silicon and metals, lower against the gas than experiments do, and was off by 0.38 eV on average (76% of their mean size, or 3.7 decades in a rate at 250 °C), and rev-vdW-DF2 by 0.30 eV (59%). A second check judged r²SCAN+rVV10's mean errors by pass marks that we fixed beforehand. Its measurements are mostly of small molecules, and its desorptions mostly of weakly bound ones, near 200 K. The 55 free-energy barriers to desorption from metals were 22% off, mostly too high, which passes, but is no better than guessing one value for all (rev-vdW-DF2 was 30% off, mostly too low, and misses). Without Au and Ag r²SCAN+rVV10's error is 32%, which would miss. The 31 on bare oxides and graphite were 18% off, which passes (rev-vdW-DF2 was 29% off, and misses). The 20 prefactors of desorption were 1.5 decades off, mostly too high, which only just passes, but is no better than guessing one value for all. The 16 free-energy barriers to a first reaction on metals were 26% off, mostly too low, which misses (rev-vdW-DF2 was 26% off, mostly too low, and misses). The 14 free-energy barriers to a layer's decomposition on metals were 51% off, mostly too high, which misses, and is no better than guessing one value for all (rev-vdW-DF2 was 50% off, and misses). The worst was four times too high, in a perfect layer that left its fragments no free site, and 3 more layers gave no value. The 10 chances that a precursor reacts at a collision were 4.2 decades off, too high in 8, which misses, and is no better than guessing one value for all (rev-vdW-DF2 was 4.0 decades off, too high in 8, and misses). About half of those references are our estimates from the dose that saturates a face, whereas the calculation is for its best site. The 12 chances that H₂ or CH₄ reacts at a collision with a metal were 1.6 decades off, too high in 12, which passes (rev-vdW-DF2 was 1.0 decades off, too high in 10, and passes). The 43 full layers' densities were 27% off, which misses. On metals the outcome was right for 42 of 43 molecules that react on heating, and 18 of 27 that leave whole, which misses. Another 5 of its slowest cases hadn't ended. No rate was checked for a precursor of Mo, Ru or Hf, on a native oxide, or for any precursor on a layer. The Si₃N₄ slab isn't in its lowest form. The values here count from the slab as it was prepared, unless they say otherwise.", "definitions": "Energies are electronic ones, in eV, with no zero-point term. A binding energy, a top and a reaction energy count from the surface and the molecule apart, and are negative where they lie lower. A reaction's top is its highest saddle, or what stands in for one, and its products may lie higher still. Its barrier is that top above the whole molecule's bound state, as it's given. No barrier was searched between that state and the gas or a path's start, so the desorption barrier is taken as the binding's size. A reaction's values are those of the site where its path was followed, and its product may lie lower at another. A table of the fastest reaction's rates takes each method's own fastest at each temperature. But on a layer each reaction's way in from the gas was followed too, and gives the top where it's the harder step. A layer's loss counts from the intact layer, with any co-reactant apart. It's that of one of the better-held molecules, so a weaker one may go sooner, and the last ones later. A method that has no value for it is given r²SCAN+rVV10's in the fates. Those and the uptakes are a freshly dosed layer's, before any co-reactant. A star marks what is bound to the surface, and ·H a molecule or ligand that has taken up a hydrogen.", "rates": {"about": "Rates are by transition-state theory, from each named method's energies on r²SCAN+rVV10's structures, with a value for each temperature. The spread is the range of the methods' logarithms. rev-vdW-DF2 and optB88-vdW are close kin, so their agreement shows little. Gases are ideal, with their translation, rigid rotation, symmetry number and spin. Calculated vibrations are r²SCAN+rVV10's harmonic ones, of the whole molecule and of the surface's light atoms that it engages. A small imaginary one counts as real, and any under 50 cm⁻¹ is raised to that. Vibrations from the clean face are r²SCAN+rVV10's harmonic ones for the same sort of state without the inhibitor, so they leave out any entropy that crowding takes. Estimated vibrations come from a rule of ours, which turns a gas's rigid motions into soft vibrations and is fitted to calculated ones, so their prefactors are only typical ones. On 919 calculated states, most of them outside that fit, it misses the free energy's thermal part by 12% on average (about 13-fold in a rate at 280 °C), and by far more with bulky ligands, so it's shifted to match a like calculated state where there is one. Every site is taken to cover 0.2 nm², to match the calculated one, to ignore its neighbours and to trap each molecule that strikes it while it's empty. Desorption follows from that by detailed balance. “At once” marks a constant over kT/h, about 10¹³ s⁻¹, where this theory fails and no spread is given. A reaction's rate is how fast an unreacted site is converted for good, if that were its only reaction. A product can fall back until its by-product leaves, or until a further step uses it up, which is assumed to take a second. Only the time that a site spends unreacted is counted, so a rate can exceed that step's. A reaction with no barrier, whose product lies below the bound molecule, is taken straight from the gas, with no wait as that molecule, so its rate is an upper limit. A layer's group that leaves as a molecule counts as lost only once it's in the gas. An H atom that splits off an arriving molecule on a metal is assumed not to return. The rate includes the wait for a molecule, so it can't exceed the collisions, and methods that all reach that limit may still differ on the barrier. Tunnelling, other conformers and a weakly bound molecule's free gliding are left out, so the spread isn't the whole error. These are single steps on an ideal face, and not rates of growth.", "celsius": [250, 400, 550], "pressures_Pa": {"precursor": 10, "inhibitor": 100, "co-reactant": 100}}, "surfaces": {"Mo(110)": {"is": "bare Mo(110)", "work_function_eV": {"r²SCAN+rVV10": 4.74}}, "Si₃N₄": {"is": "amorphous Si₃N₄ with 4.3 NH₂ and 4.3 NH per nm²", "note": "This is one patch of 1.2 nm² of one glass, whose sites differ from each other and from other patches'. Its top has tetrahedra that share an edge, which may be unusually reactive.", "slab's_band_edges_from_the_vacuum_eV": {"r²SCAN+rVV10": {"highest_filled": -4.53, "lowest_empty": -0.76}, "HSE06-D3(BJ)": {"highest_filled": -5.15, "lowest_empty": -0.75}}}}, "precursor_on_the_clean_surfaces": {"Mo(110)": {"cell": "1.12 nm², 64 atoms before the gas, 3×3 k-points and 570 eV", "whole_molecule": {"held_by": "4 bonds between its F and the face's Mo and 2 bonds between its Mo and the face's Mo", "shortest_distances_Å": {"its F to the face's Mo": 2.07, "its Mo to the face's Mo": 3.21}, "its_most_stretched_bond": "Mo–F, by 13%", "bader_charge_of_the_bound_molecule_e": -1.64, "binding_energy_eV": {"r²SCAN+rVV10": -3.39, "rev-vdW-DF2": -2.59, "optB88-vdW": -2.79, "spread": "0.80 eV (24%)"}, "vibrations": "calculated", "desorption": {"log10_prefactor_per_second_at_400_C": 15.7, "log10_rate_constant_per_second": {"r²SCAN+rVV10": [-15.9, -8.8, -4.3], "rev-vdW-DF2": [-8.1, -2.8, 0.6], "optB88-vdW": [-10.0, -4.3, -0.7], "spread": [7.8, 6.0, 4.9]}}}, "fastest_reaction_by_r²SCAN+rVV10_at_400_C": {"equation": "MoF₆ → MoF₄* + F* + F*", "doubts": ["Some of these results are doubtful; see the notes after them."], "sort": "a reaction in which its Mo–F bond parts", "bader_charge_of_the_gas's_atoms_at_its_end_e": -3.02, "reaction_energy_eV": {"r²SCAN+rVV10": -6.16, "rev-vdW-DF2": -5.26, "optB88-vdW": -5.4, "spread": "0.90 eV (15%)"}, "vibrations": "calculated", "notes_on_the_results": {"doubts": ["No barrier was found on the path to its product, so its rate is an upper limit.", "Its reaction energy is that of a lower form of the product, to which no way was calculated."]}}, "other_reactions": [{"equation": "MoF₆ → MoF₄* + F* + F*, in which further bonds part too", "doubts": ["Some of these results are doubtful; see the notes after them."], "r²SCAN+rVV10": {"reaction_energy_eV": -6.08}, "notes_on_the_results": {"doubts": ["Bonds other than its own changed too, and the energies include that.", "Its reaction energy is that of a lower form of the product, to which no way was calculated."]}}]}, "Si₃N₄": {"cell": "1.16 nm², 105 atoms before the gas, 1×1 k-points and 570 eV", "whole_molecule": {"held_by": "1 bond between its Mo and the face's N and 4 hydrogen bonds between its F and the face's H", "shortest_distances_Å": {"its Mo to the face's N": 2.32, "its F to the face's H": 2.12}, "bader_charge_of_the_bound_molecule_e": -0.38, "binding_energy_eV": {"r²SCAN+rVV10": -1.23, "rev-vdW-DF2": -0.95, "optB88-vdW": -1.14, "HSE06-D3(BJ)": -1.15, "spread": "0.28 eV (23%)"}, "vibrations": "calculated", "desorption": {"log10_prefactor_per_second_at_400_C": 17.3, "log10_rate_constant_per_second": {"r²SCAN+rVV10": [7.0, 9.3, 10.8], "rev-vdW-DF2": [9.7, 11.4, 12.5], "optB88-vdW": [7.9, 10.0, 11.3], "HSE06-D3(BJ)": [7.8, 9.9, 11.3], "spread": [2.7, 2.1, 1.7]}}}, "fastest_reaction_by_r²SCAN+rVV10_at_400_C": {"equation": "N–H* + MoF₆ → N–MoF₅* + HF", "doubts": ["Some of these results are doubtful; see the notes after them."], "sort": "exchange of its F with the face's N–H", "lengths_at_its_top_Å": {"N–H, parting": 1.43, "Mo–F, parting": 1.9, "Mo–N, forming": 2.2}, "barrier_eV": {"r²SCAN+rVV10": 0.59, "rev-vdW-DF2": 0.58, "optB88-vdW": 0.62, "HSE06-D3(BJ)": 0.6, "spread": "0.04 eV (7%)"}, "reaction_energy_with_the_by_product_in_the_gas_eV": {"r²SCAN+rVV10": -0.37, "rev-vdW-DF2": -0.33, "optB88-vdW": -0.47, "HSE06-D3(BJ)": -0.64, "spread": "0.31 eV (84%)"}, "desorption_barrier_of_the_by_product_eV": {"r²SCAN+rVV10": 0.44, "rev-vdW-DF2": 0.39, "optB88-vdW": 0.44, "HSE06-D3(BJ)": 0.35, "spread": "0.09 eV (20%)"}, "vibrations": "calculated", "log10_prefactor_per_second_at_400_C": 12.1, "notes_on_the_results": {"doubts": ["Another proposed path, which might be lower, came to nothing in DFT."]}}, "other_reactions": [{"equation": "MoF₆ → MoF₅* + F*, opening one of the face's Si–N bonds", "r²SCAN+rVV10": {"reaction_energy_eV": -1.85}, "notes_on_the_results": {"doubts": ["At 400 °C its product mostly falls back."]}}]}}, "inhibitor_on_the_clean_surfaces": {"Mo(110)": {"cell": "1.12 nm², 64 atoms before the gas, 3×3 k-points and 540 eV", "whole_molecule": {"held_by": "2 bonds between its O and the face's Mo", "shortest_distances_Å": {"its O to the face's Mo": 2.36}, "its_most_stretched_bond": "C–O, by 3%", "bader_charge_of_the_bound_molecule_e": -0.04, "binding_energy_eV": {"r²SCAN+rVV10": -1.08, "rev-vdW-DF2": -0.92, "optB88-vdW": -0.96, "spread": "0.16 eV (15%)"}, "vibrations": "calculated", "desorption": {"log10_prefactor_per_second_at_400_C": 16.4, "log10_rate_constant_per_second": {"r²SCAN+rVV10": [7.1, 9.2, 10.5], "rev-vdW-DF2": [8.7, 10.4, 11.5], "optB88-vdW": [8.4, 10.2, 11.3], "spread": [1.6, 1.2, 1.0]}}}, "fastest_reaction_by_r²SCAN+rVV10_at_400_C": {"equation": "EtOH → OEt* + H*, by O–H scission", "sort": "scission of its O–H bond", "lengths_at_its_top_Å": {"O–H, parting": 1.18}, "bader_charge_of_the_gas's_atoms_at_its_end_e": -1.13, "barrier_eV": {"r²SCAN+rVV10": 0.26, "rev-vdW-DF2": 0.23, "optB88-vdW": 0.26, "spread": "0.03 eV (12%)"}, "top_eV": {"r²SCAN+rVV10": -0.83, "rev-vdW-DF2": -0.69, "optB88-vdW": -0.69, "spread": "0.14 eV (17%)"}, "vibrations": "calculated", "log10_prefactor_per_second_at_400_C": 13.1}, "log10_rate_of_the_fastest_reaction_per_site_per_second": {"r²SCAN+rVV10": [5.5, 5.5, 5.4], "rev-vdW-DF2": [5.5, 5.5, 5.4], "optB88-vdW": [5.5, 5.5, 5.4], "spread": [0.0, 0.0, 0.0]}, "other_reactions": [{"equation": "EtOH → C₂H₅O* + H*, by C–H scission", "r²SCAN+rVV10": {"top_eV": -0.39}}]}, "Si₃N₄": {"cell": "1.16 nm², 105 atoms before the gas, 1×1 k-points and 540 eV", "whole_molecule": {"held_by": "1 hydrogen bond between its H and the face's N and 2 hydrogen bonds between its O and the face's H", "shortest_distances_Å": {"its H to the face's N": 1.91, "its O to the face's H": 2.01}, "bader_charge_of_the_bound_molecule_e": -0.04, "binding_energy_eV": {"r²SCAN+rVV10": -0.88, "rev-vdW-DF2": -0.81, "optB88-vdW": -0.9, "HSE06-D3(BJ)": -0.88, "ωB97M-V": -0.84, "spread": "0.09 eV (10%)"}, "vibrations": "calculated", "desorption": {"log10_prefactor_per_second_at_400_C": 16.4, "log10_rate_constant_per_second": {"r²SCAN+rVV10": [9.1, 10.8, 11.8], "rev-vdW-DF2": [9.7, 11.2, 12.2], "optB88-vdW": [8.9, 10.6, 11.6], "HSE06-D3(BJ)": [9.1, 10.8, 11.8], "ωB97M-V": [9.5, 11.0, 12.0], "spread": [0.8, 0.6, 0.6]}}}, "fastest_reaction_by_r²SCAN+rVV10_at_400_C": {"equation": "EtOH → OEt* + H*, by O–H scission, opening one of the face's Si–N bonds", "doubts": ["Some of these results are doubtful; see the notes after them."], "sort": "scission of its O–H bond", "lengths_at_its_top_Å": {"O–H, parting": 1.87, "N–Si, parting": 1.9, "H–N, forming": 1.02, "O–Si, forming": 2.41}, "bader_charge_of_the_gas's_atoms_at_its_end_e": -0.49, "barrier_eV": {"r²SCAN+rVV10": 1.29, "rev-vdW-DF2": 1.23, "optB88-vdW": 1.26, "HSE06-D3(BJ)": 1.37, "ωB97M-V": 1.35, "spread": "0.14 eV (11%)"}, "top_eV": {"r²SCAN+rVV10": 0.41, "rev-vdW-DF2": 0.42, "optB88-vdW": 0.36, "HSE06-D3(BJ)": 0.49, "ωB97M-V": 0.51, "spread": "0.15 eV (37%)"}, "vibrations": "calculated", "log10_prefactor_per_second_at_400_C": 11.8, "notes_on_the_results": {"doubts": ["Its reaction energy is that of a lower form of the product, to which no way was calculated."]}}, "log10_rate_of_the_fastest_reaction_per_site_per_second": {"r²SCAN+rVV10": [-3.8, -3.3, -4.6], "rev-vdW-DF2": [-3.9, -4.1, -5.1], "optB88-vdW": [-3.3, -3.2, -4.6], "HSE06-D3(BJ)": [-4.6, -4.2, -5.4], "ωB97M-V": [-4.8, -3.8, -4.9], "spread": [1.5, 1.0, 0.8]}, "other_reactions": [{"equation": "NH₂* + EtOH → OEt* + NH₃", "r²SCAN+rVV10": {"top_eV": 0.7, "reaction_energy_with_the_by_product_in_the_gas_eV": -0.73}}]}}, "inhibitor_layers": {"Mo(110)": {"form": "a layer of C₂H₅O from EtOH, held by O–Mo bonds (EtOH → C₂H₅O* + ½ H₂)", "molecules_in_the_cell": 9, "molecules_per_nm2": 5.9, "height_Å": 4.6, "bonds_to_the_face": {"O–Mo": {"for_each_molecule": 2.9, "mean_Å": 2.21}}, "share_of_the_face_hidden_from_above": 0.95, "widest_opening_from_above_Å": 1.1, "widest_opening_with_one_missing_Å": 2.2, "energy_of_adding_the_first_eV": {"r²SCAN+rVV10": -2.02, "rev-vdW-DF2": -1.87, "optB88-vdW": -1.95, "spread": "0.15 eV (7%)"}, "loss_by_heat": {"equation": "C₂H₅O* → C₂H₅* + O*", "doubts": ["Some of these results are doubtful; see the notes after them."], "top_eV": {"r²SCAN+rVV10": 0.97, "rev-vdW-DF2": 0.91, "optB88-vdW": 0.9, "spread": "0.07 eV (7%)"}, "reaction_energy_eV": {"r²SCAN+rVV10": -0.83, "rev-vdW-DF2": -0.69, "optB88-vdW": -0.66, "spread": "0.17 eV (20%)"}, "vibrations": "calculated and estimated", "log10_rate_of_crossing_its_top_per_molecule_per_second": {"r²SCAN+rVV10": [4.6, 6.6, 7.9], "rev-vdW-DF2": [5.2, 7.1, 8.3], "optB88-vdW": [5.3, 7.2, 8.3], "spread": [0.7, 0.6, 0.4]}, "notes_on_the_results": {"doubts": ["In C₂H₅O* → C₂H₅* + O* nothing was followed to the gas. Its products were reached by no joined path, and may still lie far above their lowest places. So the molecule may decompose nearly as fast as it crosses that top.", "Its reaction energy is that of a lower form of the product, to which no way was calculated.", "The layer is crowded, in that its weakest molecule gains 1.0 eV less than a lone one in r²SCAN+rVV10. Any one molecule's loss can relieve that, so a fast loss may only thin the layer."]}}}, "Si₃N₄": {"form": "a layer of C₂H₅O and H from EtOH, held by O–Si bonds, in which each molecule has opened one of the face's own bonds (EtOH → C₂H₅O* + H*)", "doubts": ["Some of these results are doubtful; see the notes after them."], "molecules_in_the_cell": 2, "molecules_per_nm2": 1.7, "height_Å": 3.8, "bonds_to_the_face": {"O–Si": {"for_each_molecule": 1.0, "mean_Å": 1.65}}, "share_of_the_face_hidden_from_above": 0.34, "widest_opening_from_above_Å": 6.7, "widest_opening_with_one_missing_Å": 8.9, "face's_protons_left_in_the_cell": {"N–H": 17}, "energy_of_adding_the_first_eV": {"r²SCAN+rVV10": -1.98, "rev-vdW-DF2": -1.71, "optB88-vdW": -1.88, "HSE06-D3(BJ)": -1.9, "ωB97M-V": -1.98, "spread": "0.27 eV (14%)"}, "notes_on_the_results": {"doubts": ["By r²SCAN+rVV10 this form wouldn't be taken up in 100 s at 100 Pa and then stay for a second, between 100 and 300 °C, so the layer may not form.", "The layer that we call full hides 34% of the face, not counting the face's own groups, and has an opening 6.7 Å wide. One more molecule can be added, and only our criterion on its energy stops the layer there.", "Its first molecule's energy is -1.98 eV in r²SCAN+rVV10, where the separate calculation of its reactions on the clean face gave -1.26, at another site or in another pose or cell."]}}}, "precursor_on_a_full_layer": {"Mo(110)": {"note": "These take the layer as given, though r²SCAN+rVV10 doesn't show it to stay at 250 or 400 or 550 °C.", "cell": "1.54 nm², with 160 atoms in the slab and its layer, 2×2 k-points and a cutoff of 570 eV", "doubts": ["Some of these results are doubtful; see the notes after them."], "not_searched": ["No further reaction was searched, since in the learned potential the precursor reacts freely with the face itself."], "whole_molecule": {"held_by": "the charge that it has traded with the surface, with no bond or hydrogen bond, going by distances", "shortest_distances_Å": {"its F to an inhibitor's H": 2.25}, "height_of_its_Mo_above_the_undisturbed_layer's_highest_heavy_atom_Å": 2.0, "bader_charge_of_the_bound_molecule_e": -0.98, "binding_energy_eV": {"r²SCAN+rVV10": -2.45, "rev-vdW-DF2": -1.98, "optB88-vdW": -2.25, "spread": "0.47 eV (19%)"}, "vibrations": "estimated", "desorption": {"log10_prefactor_per_second_at_400_C": 15.3, "log10_rate_constant_per_second": {"r²SCAN+rVV10": [-6.9, -1.9, 1.2], "rev-vdW-DF2": [-2.4, 1.6, 4.1], "optB88-vdW": [-4.9, -0.4, 2.4], "spread": [4.5, 3.5, 2.9]}}}, "fastest_reaction_by_r²SCAN+rVV10_at_400_C": {"equation": "MoF₆ → its products* (Mo–F parted)", "doubts": ["Some of these results are doubtful; see the notes after them."], "sort": "a reaction in which its Mo–F bond parts", "reaction_energy_eV": {"r²SCAN+rVV10": -4.24, "rev-vdW-DF2": -3.0, "optB88-vdW": -3.21, "spread": "1.24 eV (29%)"}, "vibrations": "from the clean face and estimated", "notes_on_the_results": {"doubts": ["No barrier was found on the path to its product, so its rate is an upper limit.", "That nothing hinders its way from the gas is the learned potential's finding alone.", "The search moved inhibitors by up to 2.7 Å across the face, and the energies include that. No barrier to those moves was calculated, so the layer may block more than this shows."]}}, "log10_rate_of_the_fastest_reaction_per_site_per_second": {"r²SCAN+rVV10": [4.2, 4.1, 4.1], "rev-vdW-DF2": [4.2, 4.1, 4.1], "optB88-vdW": [4.2, 4.1, 4.1], "spread": [0.0, 0.0, 0.0]}, "notes_on_the_results": {"doubts": ["The bound precursor is partly or wholly an ion, with no bond to the face or the layer. Such ions repel, so this binding holds only for about one to a cell, and doesn't show that they would fill the sites. No hybrid checked that transfer of charge, which semilocal functionals tend to overstate."]}}, "Si₃N₄": "It wasn't calculated, since this layer isn't shown to stay at any of these temperatures, by any of the methods."}, "precursor_on_a_layer_with_one_molecule_missing": {"Mo(110)": {"note": "These take the layer as given, though r²SCAN+rVV10 doesn't show it to stay at 250 or 400 or 550 °C.", "cell": "1.54 nm², with 152 atoms in the slab and its layer, 2×2 k-points and a cutoff of 570 eV", "doubts": ["Some of these results are doubtful; see the notes after them."], "not_searched": ["No further reaction was searched, since in the learned potential the precursor reacts freely with the face itself."], "whole_molecule": {"held_by": "bonding of its F to the face's Mo", "shortest_distances_Å": {"its F to the face's Mo": 2.13}, "height_of_its_Mo_above_the_undisturbed_layer's_highest_heavy_atom_Å": -0.4, "bader_charge_of_the_bound_molecule_e": -1.94, "binding_energy_eV": {"r²SCAN+rVV10": -4.14, "rev-vdW-DF2": -2.99, "optB88-vdW": -3.42, "spread": "1.15 eV (28%)"}, "vibrations": "estimated", "desorption": {"log10_prefactor_per_second_at_400_C": 16.2, "log10_rate_constant_per_second": {"r²SCAN+rVV10": [-22.7, -14.0, -8.5], "rev-vdW-DF2": [-11.6, -5.4, -1.4], "optB88-vdW": [-15.8, -8.6, -4.1], "spread": [11.1, 8.6, 7.1]}}}, "fastest_reaction_by_r²SCAN+rVV10_at_400_C": {"equation": "MoF₆ → its products* (Mo–F parted)", "doubts": ["Some of these results are doubtful; see the notes after them."], "sort": "the reaction of a pose as DFT relaxed it", "reaction_energy_eV": {"r²SCAN+rVV10": -4.23, "rev-vdW-DF2": -3.23, "optB88-vdW": -3.49, "spread": "1.00 eV (24%)"}, "vibrations": "estimated", "notes_on_the_results": {"doubts": ["No barrier was found on the path to its product, so its rate is an upper limit.", "That nothing hinders its way from the gas is the learned potential's finding alone.", "The search met a form of the layer that lies 0.16 eV below the one that it was given, and its energies count from that."]}}, "log10_rate_of_the_fastest_reaction_per_site_per_second": {"r²SCAN+rVV10": [4.2, 4.1, 4.1], "rev-vdW-DF2": [4.2, 4.1, 4.1], "optB88-vdW": [4.2, 4.1, 4.1], "spread": [0.0, 0.0, 0.0]}, "other_reactions": [{"equation": "MoF₆ → MoF₄* + F* + F*", "doubts": ["Some of these results are doubtful; see the notes after them."], "r²SCAN+rVV10": {"top_eV": -3.33, "reaction_energy_eV": -4.37}, "notes_on_the_results": {"doubts": ["At 400 °C its product mostly falls back.", "The search met a form of the layer that lies 0.16 eV below the one that it was given, and its energies count from that.", "The search moved inhibitors by up to 1.6 Å across the face, and the energies include that. No barrier to those moves was calculated, so the layer may block more than this shows."]}}], "notes_on_the_results": {"doubts": ["The search met a form of the layer that lies 0.16 eV below the one that it was given, and its energies count from that.", "The search moved inhibitors by up to 1.7 Å across the face, and the energies include that. No barrier to those moves was calculated, so the layer may block more than this shows."]}}, "Si₃N₄": "It wasn't calculated, since this layer isn't shown to stay at any of these temperatures, by any of the methods."}, "comparison": {"about": "These are calculated steps on ideal slabs, and no forecast of whether or where a film grows, even where the methods agree. A rule that we built on such steps called 22 of 50 published cases of selective deposition rightly (44%), where always saying “no selectivity” gets 25. What follows comes from the same states as the rates above. The precursor's uptake is how often an empty site gains it for at least a second. Where the bound molecule stays that long, every collision is assumed to count, less any that a calculated saddle before that state turns back. Otherwise it's the collisions times the chance of its likeliest reaction that leaves its central atom there. It has a range where a product can fall back or carry that atom off, or where the whole molecule, if it ignored its neighbours, would fill most sites but leaves within a second, as the further step that uses that state up takes a second or no time. Where r²SCAN+rVV10 has a by-product leave within that second, its calculated exit is the further step, and gives no range. By our own criterion the inhibitor stays where a lone molecule takes the layer's form within 100 s at 100 Pa, and then can't return to the gas within a second. A form that loses an H to a metal, or an acidic one to a bare metallic nitride's N or a metal's adsorbed O (whose hop to the metal is assumed), stays instead unless it's over 0.2 eV uphill in free energy, with that H adsorbed or gone as H₂ at 0.1 Pa, and always where we lack the H's energy. The layer is then taken to be complete, unless heat removes one of its molecules, or takes one over the top of a scission on a metal (other than a β hydrogen's), within a second, which may only thin it, and the precursor then has no rate. Nor has it where a form that wouldn't last crosses such a top, or loses one of two fragments other than H, sooner than it returns to the gas. Otherwise, where no form stays the surface is taken to be clean, though a few molecules may still break there, and where only another form does, whose layer wasn't calculated, the precursor has no rate. A layer is full by our own cut-off on what a further molecule gains, and a missing molecule's site is as it was before the inhibitor came. Further bonds, cross-links and reactions of a molecule's leftover ligands are left out, and only a few sorts of loss were searched. A form that has given off a by-product is assumed not to return, though on a hydroxylated oxide it might, by taking a neighbouring OH's proton.", "the_inhibitor's_fate": {"Mo(110)": {"r²SCAN+rVV10": ["thins or decomposes", "thins or decomposes", "thins or decomposes"], "rev-vdW-DF2": ["thins or decomposes", "thins or decomposes", "thins or decomposes"], "optB88-vdW": ["thins or decomposes", "thins or decomposes", "thins or decomposes"]}, "Si₃N₄": {"r²SCAN+rVV10": ["doesn't stay by the paths that were found", "doesn't stay by the paths that were found", "doesn't stay by the paths that were found"], "rev-vdW-DF2": ["doesn't stay by the paths that were found", "doesn't stay by the paths that were found", "doesn't stay by the paths that were found"], "optB88-vdW": ["doesn't stay by the paths that were found", "doesn't stay by the paths that were found", "has no known fate (its layer's energies and a lone molecule's disagree)"], "HSE06-D3(BJ)": ["doesn't stay by the paths that were found", "doesn't stay by the paths that were found", "doesn't stay by the paths that were found"], "ωB97M-V": ["doesn't stay by the paths that were found", "doesn't stay by the paths that were found", "doesn't stay by the paths that were found"]}}, "log10_of_the_precursor's_uptake_on_Mo(110)_over_that_on_Si₃N₄": {"without the inhibitor": {"r²SCAN+rVV10": [0.2, 1.0, 1.7], "rev-vdW-DF2": [2.2, 2.9, 3.3], "optB88-vdW": [0.5, 1.8, "1.4 to 2.4"], "spread": [2.0, 1.9, 1.9]}}, "at_400_C": {"the inhibitor": "By r²SCAN+rVV10, on Mo(110) the inhibitor thins or decomposes, and on Si₃N₄ it doesn't stay by the paths that were found. On Mo(110) heat breaks up a better-held molecule of the layer in very roughly 10^-7 s (C₂H₅O* → C₂H₅* + O*, -0.8 eV), though its fragments may rejoin. What that leaves can differ from the calculated gap. ", "without the inhibitor": "By r²SCAN+rVV10, on Mo(110) the precursor binds by 3.4 eV and stays, and is assumed to be taken up at every collision, which is an upper limit, as any barrier on its way in is left out. On Si₃N₄ the precursor is taken up by reacting (N–H* + MoF₆ → N–MoF₅* + HF), at about 10^3 s⁻¹. Its calculated uptake is at least tenfold faster on Mo(110) by all 3 methods. It's over 1 s⁻¹ on both by all 3 methods."}}, "run_times": {"about": "Measured hours of all the calculations that this pair draws on, most of which other records share. A card is a GPU.", "programs": ["dft", "dft", "PET-MAD-S 1.6.0", "dft-python", "simple-dftd3 1.7"], "r²SCAN+rVV10": {"core_hours": 2155.21}, "rev-vdW-DF2": {"core_hours": 178.51}, "optB88-vdW": {"core_hours": 209.72}, "HSE06-D3(BJ)": {"core_hours": 2.48, "card_hours": 0.11}, "ωB97M-V": {"core_hours": 3.89, "card_hours": 0.1}, "searches, and other runs": {"core_hours": 598.7, "card_hours": 0.23}}}